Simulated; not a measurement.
{"formula": "Sr4TaVO8", "space_group": "Cmmm", "property": "a calculation that gave no result", "of": {"calculation": "the Raman spectrum"}, "method": {"name": "the Raman spectrum, for the crystal as relaxed in r²SCAN+U (U = 1 eV on V)", "program": "dft"}, "notes": ["The remaining notes are on the crystal's structure and ground state.", "In our tests on oxides, the gap in r²SCAN with a U missed measured ones by 0.5 eV on average, and was about as often too wide as too narrow.", "r²SCAN+U can choose the wrong magnetic order, or give one to a crystal that really has none."], "structure": {"cell": {"a": 5.613, "b": 12.602, "c": 5.574}, "sites": [["Sr", "4i", 0, 0.3561, 0], ["Sr", "4j", 0, 0.1475, 0.5], ["Ta", "2a", 0, 0, 0], ["V", "2c", 0.5, 0, 0.5], ["O", "4i", 0, 0.1603, 0], ["O", "4j", 0, 0.34, 0.5], ["O", "8o", 0.2475, 0, 0.2474]], "relaxed_in": "r²SCAN+U (U = 1 eV on V)", "starting_structure": "a guess, made by putting other elements into another crystal's structure, and relaxing or resizing it with learned potentials"}, "ground_state": {"method": "r²SCAN+U", "program": "dft", "energy_above_hull_meV_per_atom": 0, "magnetic_order": "antiferromagnetic"}, "notes_on_the_results": {"notes": ["The electrons, or their response, did not reach self-consistency."]}, "run_times": {"this_calculation": ["r²SCAN+U finite-difference Γ-point phonons with their ground state, with its SCF unconverged, 2 runs (28 atoms, 60 k-points, spin-polarised): 61 min to 2.7 h each on 16 vCPUs."]}}